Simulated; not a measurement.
{"formula": "Ba6RhAu2", "space_group": "Pnnm", "property": "Bader charges", "method": {"name": "r²SCAN, with Bader's analysis of the density", "program": "our DFT code", "known_error": "In our tests on over 100 crystals, our DFT code's and VASP's mean charges of an element differed by 0.01 e in the median, and by about 0.3 e at most, in perchlorates, where our DFT code's match a calculation with all the electrons."}, "notes": ["A Bader charge is not an oxidation state: in a salt it's usually smaller, and in an alloy it also counts how the atoms share the space.", "Our own script averages the atoms' charges, and gives any maximum of the density on a bond between two like atoms of a non-metal or metalloid to those atoms.", "Electrons between the atoms, as in an electride, count as an atom's unless the density has a maximum there.", "The values leave out spin–orbit coupling."], "structure": {"cell": {"a": 7.656, "b": 8.072, "c": 13.633}, "sites": [["Ba", "4g", 0.2205, 0.3168, 0], ["Ba", "8h", 0.2304, 0.8419, 0.1586], ["Rh", "2a", 0, 0, 0], ["Au", "4f", 0, 0.5, 0.1772]], "relaxed_in": "r²SCAN", "starting_structure": "a calculated one from the Alexandria database"}, "values": {"mean_charges_e": {"Ba": 0.87, "Rh": -1.95, "Au": -1.64}, "mean_basin_volumes_Å3": {"Ba": 45.3, "Rh": 44.3, "Au": 52.6}}, "ground_state": {"method": "r²SCAN", "program": "our DFT code", "energy_above_hull_meV_per_atom": 0, "magnetic_order": "none"}, "run_times": {"this_property": ["Our DFT code, r²SCAN single point with Bader charges (18 atoms, 120 k-points): 66 s on 16 vCPUs (Intel Xeon)."]}}